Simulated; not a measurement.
{"formula": "Ba2Sb2O2Se3", "space_group": "C2/m", "property": "surface energy and band edges", "of": {"face": "(0 0 1)", "termination": "half a plane of Se, with Sb at 1.15 Å, Se at 2.31 Å and O at 2.74 Å beneath it as cut"}, "method": {"name": "r²SCAN+rVV10 on a slab, with HSE06 for the band edges that are marked so", "program": "dft", "known_error": "In our tests on ten faces, ionisation energies were on average 0.4 eV off in HSE06 and 0.8 in r²SCAN, and up to 1.1 and 1.7 too low (MgO), and seven faces' affinities 0.3 and 0.4 eV off on average, and up to 0.9 and 1.2; the surface energy is untested."}, "notes": ["The cut leaves half of one plane on each side, and a face that ends in a whole plane can have very different values.", "The cut breaks 7.0 Sb–Se (2.97 Å) and 3.5 Ba–Se (3.29 Å) bonds per nm², for the two new faces together.", "The slab is bare and stoichiometric. A learned potential (PET-OMat) chose its cut and starting positions, from which r²SCAN+rVV10 relaxed it, with its middle held. A reconstruction may have been missed.", "The values leave out spin–orbit coupling.", "The remaining notes are on the crystal's structure and ground state.", "Without spin–orbit coupling, a narrow gap in r²SCAN+rVV10 of a compound of Sb, Te, Hg or Tl can be too wide as well as too narrow."], "values": {"surface_energy_J_per_m2": 0.45, "ionisation_energy_eV": 5.09, "electron_affinity_eV": 3.93, "ionisation_energy_hse06_eV": 5.23, "electron_affinity_hse06_eV": 3.78, "gap_at_face_eV": 1.17, "tensile_surface_stress_averaged_over_directions_N_per_m": -0.2, "outer_atoms_move_out_from_slab_middle_A": {"Se": 0.0}}, "structure": {"cell": {"a": 13.799, "b": 4.124, "c": 9.844, "beta": 124.41}, "sites": [["Ba", "4i", 0.0937, 0, 0.3903], ["Sb", "4i", 0.3129, 0, 0.8584], ["O", "4i", 0.3152, 0, 0.662], ["Se", "2a", 0, 0, 0], ["Se", "4i", 0.3586, 0, 0.2843]], "relaxed_in": "r²SCAN+rVV10", "starting_structure": "a guess, made by putting other elements into another crystal's structure, and relaxing or resizing it with learned potentials", "slab": {"atoms": 54, "thickness_A": 24.4, "surface_cell": {"a": 7.2, "b": 8.25, "gamma": 73.4}}}, "ground_state": {"method": "r²SCAN+rVV10", "program": "dft", "energy_above_hull_meV_per_atom": 0, "magnetic_order": "none"}, "run_times": {"this_property": ["The learned potential PET-OMat, first guess at the structure, which DFT may not use (9 atoms): 19 s on 4 vCPUs (Intel Xeon).", "The learned potential PET-OMat, screening and relaxations of candidate slabs, 3 runs (at most 128 atoms): from 39 s (1 face) to 4.6 min (14 faces) on 16 vCPUs (AMD EPYC), summing to 6.0 min.", "r²SCAN+rVV10 relaxation in a fixed cell, 6 runs (cell with vacuum): from 15 s (18 atoms, 8 k-points, 7 steps) to 59 s (54 atoms, 6 k-points, 7 steps) on 16 vCPUs (AMD EPYC), summing to 3.3 min.", "r²SCAN+rVV10 single point, 9 runs: from 11 s (18 atoms, 3×3×3 k-mesh) to 37 s (54 atoms, 9 k-points, cell with vacuum) on 16 vCPUs (AMD EPYC), summing to 3.2 min.", "r²SCAN+rVV10 single point, 3 runs: from 13 s (9 atoms, 60 k-points) to 20 s (18 atoms, 6 k-points, cell with vacuum) on 4 vCPUs (AMD EPYC), summing to 48 s.", "r²SCAN+rVV10 single point with band energies, 3 runs (cell with vacuum): from 52 s (27 atoms, 15 k-points, bands at 35 k-points) to 2.0 min (54 atoms, 9 k-points, bands at 20 k-points) on 16 vCPUs (AMD EPYC), summing to 4.4 min.", "r²SCAN+rVV10 single point with band energies, 2 runs (9 atoms, bands at 1 k-point): 10 s (36 k-points) and 13 s (81 k-points) on 4 vCPUs (AMD EPYC).", "HSE06 single point with band energies (9 atoms, 81 k-points, bands at 5 k-points): 28 s on 16 vCPUs (AMD EPYC).", "HSE06 single point, 3 runs (cell with vacuum): from 32 s (18 atoms, 6 k-points) to 66 s (36 atoms, 4 k-points) on 16 vCPUs (AMD EPYC), summing to 2.6 min.", "Together these used 5.4 vCPU-hours.", "These runs were for 3 cuts of its faces together."]}}